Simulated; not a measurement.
{"formula": "AgIn3P2Se2", "space_group": "P-4m2", "property": "lattice thermal conductivity", "of": {"temperature_K": 300}, "method": {"name": "the phonons' Boltzmann equation with three-phonon, four-phonon and isotope scattering, and wave-like tunnelling between branches, on forces from r²SCAN+rVV10", "program": "The DFT code, phono3py 4.13 and FourPhonon 1.3, with our own scripts for the force constants", "known_error": "In our test of r²SCAN near 300 K on 7 crystals with such strongly damped phonons, it was typically a factor of 1.4 from the measured value, and mostly too low."}, "notes": ["The crystal is taken as perfectly ordered, and any mixing of its elements on one kind of site, as in a solid solution, would usually lower the conductivity, and greatly if their masses differ widely.", "The conductivity is a mean over directions, for the perfect lattice as it is at 0 K, whether or not that survives to this temperature.", "The force constants were fitted to the forces in 140 randomly displaced supercells, with Born charges found by perturbation theory with r²SCAN.", "The strongest bonds set the cubic forces' share, which says little of a loosely held atom.", "The carriers' medians are weighted by the heat that each mode carries, and that of the free path needn't be the product of the other two. These medians follow whichever modes still carry the heat, so more scattering can raise them.", "The carriers' speed along a direction is only its part that way, and the figures that name no direction are of the mean.", "Branches are counted from the lowest at each wavevector.", "The phonons' mesh has 1,445 wavevectors, and a listed mode's share of the heat is that of all its equivalent wavevectors together. The modes nearest Γ also stand for the longer waves that the mesh misses, so their shares, and those of the lowest frequencies, depend on the mesh. The four-phonon rates are sampled at random, so the lifetime and share of a mode that is scattered mostly that way can be far off.", "Tunnelling between branches is in the conductivity, and is left out of the shares of the heat and of the medians.", "The grains' walls are taken to scatter every phonon. The values by axis within one grain have the bulk crystal's tunnelling.", "An element's sites are numbered in the order in which the structure lists them.", "Wavevectors q are in the reciprocal axes of the conventional cell.", "The remaining notes are on the crystal's structure and ground state.", "r²SCAN+rVV10 puts Cu's and Ag's filled d levels too high, so such a compound's gap is typically 0.6 to 1.1 eV too narrow, and can close."], "caution": "Some of these results are doubtful; see the notes after them.", "values": {"conductivity_W_per_m_K": 1.6, "conductivity_by_axis_W_per_m_K": {"a": 2.1, "b": 2.1, "c": 0.63}, "isotopically_pure_conductivity_W_per_m_K": 1.6, "conductivity_in_100_nm_grains_W_per_m_K": 1.3, "conductivity_by_axis_within_one_100_nm_grain_W_per_m_K": {"a": 1.8, "b": 1.8, "c": 0.48}, "frequency_below_which_heat_is_carried_in_100_nm_grains_cm-1": {"50%": 62, "90%": 133}, "percent_of_heat_by_the_lowest_three_branches_in_100_nm_grains": 17, "lattice_thermal_diffusivity_mm2_per_s": 1.1, "isochoric_heat_capacity_MJ_per_m3_K": 1.46, "heat_carriers": {"median_free_path_nm": 10, "median_speed_km_per_s": 1.4, "median_lifetime_ps": 7.9, "percent_of_heat_capacity_that_carries_half_the_heat": 5.4}, "heat_carriers_along_the_best_direction": {"median_speed_km_per_s": 1.1, "median_lifetime_ps": 7.9, "percent_of_heat_capacity_that_carries_half_the_heat": 3.2}, "heat_carriers_along_the_worst_direction": {"median_speed_km_per_s": 1.7, "median_lifetime_ps": 7.5, "percent_of_heat_capacity_that_carries_half_the_heat": 0.23}, "frequency_below_which_heat_is_carried_cm-1": {"50%": 59, "90%": 108}, "percent_of_heat_by_frequency_cm-1": {"0 to 20": 12, "20 to 40": 16, "40 to 60": 24, "60 to 80": 28, "80 to 100": 9, "100 to 120": 2, "120 to 140": 2, "140 to 160": 3, "over 160": 5}, "percent_of_heat_by_branch": {"1": 10, "2": 6, "3": 8, "4": 12, "5": 14, "6": 8, "7 to 24": 42}, "modes_that_carry_the_most_heat": [{"branch": 1, "at": "q = (1/17, 0, 0)", "equivalent_wavevectors": 4, "frequency_cm-1": 7, "speed_km_per_s": 1.5, "lifetime_ps": 370, "percent_of_heat": 5.2}, {"branch": 3, "at": "q = (0, 0, 1/5)", "equivalent_wavevectors": 2, "frequency_cm-1": 21, "speed_km_per_s": 3.9, "lifetime_ps": 39, "percent_of_heat": 2.2}, {"branch": 5, "at": "q = (1/17, 1/17, 1/5)", "equivalent_wavevectors": 8, "frequency_cm-1": 36, "speed_km_per_s": 3.2, "lifetime_ps": 12, "percent_of_heat": 1.2}, {"branch": 1, "at": "q = (1/17, 0, 1/5)", "equivalent_wavevectors": 8, "frequency_cm-1": 12, "speed_km_per_s": 1.5, "lifetime_ps": 45, "percent_of_heat": 1.2}, {"branch": 5, "at": "q = (1/17, 0, 1/5)", "equivalent_wavevectors": 8, "frequency_cm-1": 33, "speed_km_per_s": 3.4, "lifetime_ps": 7.5, "percent_of_heat": 1.0}, {"branch": 3, "at": "q = (1/17, 0, 0)", "equivalent_wavevectors": 4, "frequency_cm-1": 19, "speed_km_per_s": 3.4, "lifetime_ps": 12, "percent_of_heat": 0.9}, {"branch": 2, "at": "q = (2/17, 1/17, 0)", "equivalent_wavevectors": 8, "frequency_cm-1": 20, "speed_km_per_s": 1.9, "lifetime_ps": 23, "percent_of_heat": 0.7}, {"branch": 2, "at": "q = (1/17, 1/17, 0)", "equivalent_wavevectors": 4, "frequency_cm-1": 14, "speed_km_per_s": 1.8, "lifetime_ps": 37, "percent_of_heat": 0.7}], "heat_capacity_weighted_anharmonic_linewidth_percent_of_frequency": 4.4, "that_linewidth_without_four_phonon_scattering_percent": 2.2, "cubic_forces_at_classical_thermal_displacements_percent_of_harmonic": 20, "four_phonon_percent_of_heat_carrying_phonons_scattering": 35, "tunnelling_percent_of_conductivity": 6}, "structure": {"cell": {"a": 4.175, "c": 12.172}, "sites": [["Ag", "1a", 0, 0, 0], ["In", "1d", 0, 0, 0.5], ["In", "2f", 0.5, 0.5, 0.2597], ["P", "2g", 0, 0.5, 0.3795], ["Se", "2g", 0, 0.5, 0.8686]], "relaxed_in": "r²SCAN+rVV10", "starting_structure": "a calculated one, made by putting other elements into a structure from the Materials Project or the Crystallography Open Database and relaxing it with the learned potential PET-OMat"}, "ground_state": {"method": "r²SCAN+rVV10", "program": "dft", "energy_above_hull_meV_per_atom": 12, "magnetic_order": "none"}, "notes_on_the_results": {"notes": ["The conductivity would be 78% higher without four-phonon scattering, and 1% lower in the relaxation-time approximation. The rise without four-phonon scattering is more than those collisions' share suggests, partly since it rests on modes with little other scattering, which are sampled coarsely.", "Our own correction for the longest sound waves, which phono3py's mesh samples poorly, gives 6% of the conductivity.", "Tunnelling isn't calculated again for the mean values without four-phonon scattering, with one isotope of each element and in grains, but is held at 0.09 W/(m K).", "By the fitted force constants, the lowest optical mode at Γ is 25 cm⁻¹, moving the atoms mostly perpendicular to c, with 53% of its kinetic energy on Ag, 25% on Se and 20% on In (16% on In2); and the lowest mode of the waves that double the cell, at Z, is 18 cm⁻¹, moving the atoms mostly perpendicular to c, with 46% of its kinetic energy on Ag, 25% on Se and 25% on In (16% on In2). Under 40 cm⁻¹ the fit can be off by tens of cm⁻¹, and can hide a weak instability.", "At 300 K its phonons are strongly damped. Heat then also shifts their frequencies, which is left out, and can change the value by a third or more.", "A separate calculation of its harmonic spectrum, by frozen waves, found no imaginary mode at its own wavevectors."]}, "run_times": {"this_property": ["Drawing of randomly displaced supercells: 1 s on 4 vCPUs (AMD EPYC).", "r²SCAN+rVV10 single point, 144 runs: from 13 s (24 atoms, 30 k-points) to 71 s (40 atoms, 48 k-points) on 16 vCPUs, summing to 56 min.", "r²SCAN DFPT permittivity and Born charges with their ground state (8 atoms, 243 k-points, further k-points of its own for the field's response): 40 s on 16 vCPUs (AMD EPYC).", "phono3py and FourPhonon, phonon Boltzmann transport with three-phonon scattering and randomly sampled four-phonon processes, after a fit of force constants to given forces (8 atoms, 1,445 three-phonon q-points): 3.4 min on 16 vCPUs (AMD EPYC).", "Together these used 16 vCPU-hours."]}}